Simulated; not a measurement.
{"title": "Se (adatom) + Ge (top layer) → Se (top layer) + Ge (adatom), on Ge(001)-2×1, with its path", "sort": "an adatom's exchange into the top layer", "process": "epitaxy on Ge from the vapour, or its doping, pretreatment or contamination", "equation": "Se (adatom) + Ge (top layer) → Se (top layer) + Ge (adatom)", "surface": "Ge(001)-2×1: rows of dimers, eight to a cell. It is clean. Before the step it holds one adatom, in the lowest place that was found outside the top layer. The displaced atom ends wherever the lowest path that was found leaves it, which needn't be its own lowest place.", "series": [{"series": "an adatom's exchange into the top layer, as the dopant changes (crystal: Ge; face: (001)-2×1; cover: none)", "what_changes": "the dopant", "here": "Se"}, {"series": "an adatom's exchange into the top layer, as the crystal changes (dopant: Se; face: (001)-2×1; cover: none)", "what_changes": "the crystal", "here": "Ge"}], "method": {"slab": "The slab has 7 atomic layers, and was built at the bulk's r²SCAN+rVV10 lattice constants. Its lowest two layers are held, as is the underside's ending of H. The top's reconstruction and cover were chosen, and weren't tested against others. For this record DFT relaxed all but the 64 held atoms of the slab's 145 (Ge₁₁₂H₃₂Se), in a periodic cell of 16.00 by 16.00 Å at 90° (2.56 nm²) that is 25 Å high.", "dft": "Plane-wave PAW DFT in our DFT code, with a cutoff of 510 eV (around which the plane waves fade out), the single k-point (0.25, 0.25), Gaussian smearing of 0.02 eV and a dipole correction. Structures were converged on r²SCAN+rVV10's own forces, to 0.03 eV/Å unless a doubt says otherwise, by our optimiser, in which a learned potential only chooses the next point. Each energy is then a single point with a search for lower electronic states, magnetic ones included. The values in HSE06-D3(BJ), rev-vdW-DF2 and RPBE are such single points on r²SCAN+rVV10's structures, and not those methods' own minima or saddles. RPBE has no dispersion term, so can put a state that dispersion binds, as it does a large adsorbed molecule, far too high. The values on a finer k-mesh are single points on the same structures.", "search": "Paths were searched with the potential PET-MAD (PET-MAD-S 1.6, learned from r²SCAN without spin), with D3(BJ) added. It relaxed 32 chains of images to 8 given ends, and found 29 paths, repeats included. 4 of the lowest paths were then tried in DFT. The record gives one that runs downhill from the gas if there is one, and otherwise the lowest, preferring those without side reactions. Each saddle has a negative curvature in DFT, and was followed down on both sides. A lower path, or another reaction altogether, may exist.", "zero_point_terms": "They are harmonic, from the vibrations of 5 atoms at and around the reacting bonds, with all the others held. Each is for r²SCAN+rVV10's own states, and needn't suit a method whose value is between others. ", "warnings": "The optimiser's points go through the program's interface for dynamics, which can warn of a trajectory's energy whenever the search jumps to an unrelated structure. A real change of electronic state at a given structure shows against its single point, and is then listed as a doubt."}, "known_errors": ["This sort of step hasn't been checked against measurements. Where 17 of our saddles' energies from the gas were set against experiments, mostly for small molecules on silicon and metals, r²SCAN+rVV10 was off by 0.38 eV on average (70% of their mean size), and too low in 16. On the same structures the error was 0.30 eV (55%) in rev-vdW-DF2, 0.28 eV (51%) in RPBE.", "In 94 random steps of this kind, a second search with two to four times the tries found a path more than 0.1 eV lower, or one with no barrier, in 6, where barriers averaged 1.0 eV. Six slower ones hadn't ended, and neither search can find a mechanism that wasn't among its routes.", "On our structures, mostly of non-metals, VASP's single points repeated 133 of r²SCAN+rVV10's barriers to 0.008 eV on average (1% of their mean size), and 159 reaction energies to 0.012 eV (1%). A finer k-mesh moved such values by under 0.01 eV on average (under 1%), and by 0.17 eV at most.", "Energies are electronic ones, extrapolated to no smearing, with no zero-point, thermal or entropy terms and no spin–orbit coupling. They hold for this slab and coverage, and the slab's size wasn't varied for this case."], "doubts": ["Some of these results are doubtful; see the notes after them."], "reacting_bonds": {"site_and_mechanism": "the Se adatom takes a top Ge atom's place, and pushes it out onto the surface"}, "outcome": "4 saddles were found on the path.", "values": [{"quantity": "barrier", "definition": "The energy of saddle 1 less that of the surface before the step. It's the path's largest rise from a minimum to a later saddle. In rev-vdW-DF2 and RPBE, another of the path's saddles or minima gives a larger value, which is the one given.", "eV": {"r²SCAN+rVV10": 1.36, "HSE06-D3(BJ)": 1.51, "rev-vdW-DF2": 1.09, "RPBE": 1.29, "r²SCAN+rVV10 on a finer k-mesh": 1.28}, "agreement": "The slab's 3 methods with dispersion span 0.42 eV, or 31% of r²SCAN+rVV10's value.", "zero_point_term_to_add_eV": {"r²SCAN+rVV10": -0.03}}, {"quantity": "reverse barrier", "definition": "The energy of saddle 1 less that of intermediate 2. It's the largest such rise on the way back from the path's end. In rev-vdW-DF2 and RPBE, another of the path's saddles or minima gives a larger value, which is the one given.", "eV": {"r²SCAN+rVV10": 0.79, "HSE06-D3(BJ)": 1.04, "rev-vdW-DF2": 0.79, "RPBE": 0.88, "r²SCAN+rVV10 on a finer k-mesh": 0.72}, "agreement": "The slab's 3 methods with dispersion span 0.25 eV, or 32% of r²SCAN+rVV10's value.", "zero_point_term_to_add_eV": {"r²SCAN+rVV10": -0.02}}, {"quantity": "reaction energy", "definition": "The energy of the path's end less that of the surface before the step. It's negative where the step releases energy. The product is the minimum in which this path ends, and may not be the lowest.", "eV": {"r²SCAN+rVV10": 0.63, "HSE06-D3(BJ)": 0.52, "rev-vdW-DF2": 0.29, "RPBE": 0.41, "r²SCAN+rVV10 on a finer k-mesh": 0.63}, "agreement": "The slab's 3 methods with dispersion agree on the sign, and span 0.34 eV, or 54% of r²SCAN+rVV10's value. RPBE, without dispersion, has the same sign as r²SCAN+rVV10.", "zero_point_term_to_add_eV": {"r²SCAN+rVV10": -0.02}}, {"quantity": "reaction energy to the lowest product found", "definition": "The same equation's energy, to the lowest product of a separate search over sites and conformers, which a learned potential proposed and DFT relaxed. No path to that product was calculated. This case's series take this value. In it Ge12 is bonded to Ge13, Ge25 and Ge9; Se145 is bonded to Ge24, Ge28 and Ge11.", "eV": {"r²SCAN+rVV10": 0.0, "HSE06-D3(BJ)": 0.02, "rev-vdW-DF2": -0.27, "RPBE": -0.17, "r²SCAN+rVV10 on a finer k-mesh": -0.01}, "agreement": "The slab's 3 methods with dispersion lie on both sides of zero, and span 0.29 eV."}], "rate_constants": {"about": "log₁₀ of rates in s⁻¹ over one saddle at one site, by harmonic transition-state theory. Each takes its method's energies, and r²SCAN+rVV10's quantum vibrations of the atoms that the zero-point terms cover, with those under 50 cm⁻¹ raised to that. The spread is that of the methods with dispersion. It isn't the whole error, since tunnelling, other paths, anharmonic motion and the other atoms' entropy are left out. None is given where a barrier is too low for the theory, or from a molecule that the method binds by under 3kT. They haven't been checked against measurements, and aren't rates of growth or etching.", "tables": [{"of": "From the surface before the step over saddle 1. In rev-vdW-DF2 and RPBE another saddle or minimum gives a larger rise, so there the step is probably slower.", "rates": [{"celsius": 300, "log10_per_second": {"r²SCAN+rVV10": 1.3, "HSE06-D3(BJ)": 0.0, "rev-vdW-DF2": 4.4, "RPBE": 5.2}, "spread_in_decades": 4.4}, {"celsius": 400, "log10_per_second": {"r²SCAN+rVV10": 3.1, "HSE06-D3(BJ)": 2.0, "rev-vdW-DF2": 5.7, "RPBE": 6.4}, "spread_in_decades": 3.7}, {"celsius": 500, "log10_per_second": {"r²SCAN+rVV10": 4.4, "HSE06-D3(BJ)": 3.5, "rev-vdW-DF2": 6.7, "RPBE": 7.3}, "spread_in_decades": 3.2}]}, {"of": "Backwards from intermediate 2 over saddle 1. In rev-vdW-DF2 and RPBE another saddle or minimum gives a larger rise, so there the step is probably slower.", "rates": [{"celsius": 300, "log10_per_second": {"r²SCAN+rVV10": 5.8, "HSE06-D3(BJ)": 3.7, "rev-vdW-DF2": 7.0, "RPBE": 8.7}, "spread_in_decades": 3.3}, {"celsius": 400, "log10_per_second": {"r²SCAN+rVV10": 6.9, "HSE06-D3(BJ)": 5.0, "rev-vdW-DF2": 7.8, "RPBE": 9.3}, "spread_in_decades": 2.8}, {"celsius": 500, "log10_per_second": {"r²SCAN+rVV10": 7.6, "HSE06-D3(BJ)": 6.0, "rev-vdW-DF2": 8.5, "RPBE": 9.8}, "spread_in_decades": 2.5}]}]}, "notes": ["HSE06-D3(BJ)'s values are less sure, since the program warned of saddle 1 (gap may close)."], "states": {"about": "All of these are r²SCAN+rVV10's, unless a key names another method. An atom's number is its place in the cell, and a bonded neighbour is any atom within about 1.3 times the sum of the covalent radii, which at a saddle can be a mere contact. Energies count from the surface before the step, with any arriving gas far away. An imaginary wavenumber is from DFT's curvature along a direction that the optimiser's model gave, so its size is a lower limit. Bader's charges are left out where their basins were doubtful, and on a slab with covalent bonds between like atoms, where their signs can mislead. Löwdin's are on another scale, and are too positive by the electrons that their orbitals miss, as their mean shows. Atoms' moments are Hirshfeld's. A slab's gap and edges are those of the whole thin slab at its k-points, surface states and underside included, so they aren't the material's own. Those points omit Γ, so they can overstate even the slab's gap, and serve only to compare states. The dipole is the whole cell's, and is positive where its positive end is on top.", "in_order": [{"state": "the surface before the step", "is": "a minimum", "energy_eV": 0.0, "bonded_neighbours_Å": {"Se145": "Ge11 2.38, Ge12 2.43", "Ge12": "Se145 2.43, Ge11 2.44, Ge28 2.46, Ge24 2.46"}, "loewdin_charges_e": {"Se145": -0.19, "Ge12": 0.11, "mean of all atoms": 0.03}, "gap_eV": {"r²SCAN+rVV10": 0.74, "HSE06-D3(BJ)": 1.09}, "band_edges_from_the_vacuum_eV": {"r²SCAN+rVV10": {"highest_filled": -5.22, "lowest_empty": -4.49}, "HSE06-D3(BJ)": {"highest_filled": -5.32, "lowest_empty": -4.24}}, "dipole_e_Å": -0.24}, {"state": "the path's start", "is": "a minimum", "energy_eV": 0.0}, {"state": "saddle 1", "is": "a saddle", "energy_eV": 1.36, "imaginary_wavenumber_per_cm": 24, "bonded_neighbours_Å": {"Se145": "Ge12 2.27", "Ge12": "Se145 2.27, Ge24 2.54, Ge28 2.55, Ge11 2.63"}, "loewdin_charges_e": {"Se145": -0.12, "Ge12": 0.14, "mean of all atoms": 0.03}, "moments_muB": {"cell": 2.0, "Se145": 0.77, "Ge12": 0.13, "Ge24": 0.12, "Ge28": 0.11}, "gap_eV": {"r²SCAN+rVV10": 0.09, "HSE06-D3(BJ)": 0.28}, "dipole_e_Å": -0.35, "other_bonds_since_the_reactants": "Ge11–Se145 parted"}, {"state": "intermediate 1", "is": "a minimum", "energy_eV": 1.03, "other_bonds_since_the_reactants": "Ge11–Se145 parted"}, {"state": "saddle 2", "is": "a saddle", "energy_eV": 1.13, "imaginary_wavenumber_per_cm": 36, "bonded_neighbours_Å": {"Se145": "Ge12 2.28", "Ge12": "Se145 2.28, Ge24 2.45, Ge28 2.56, Ge11 2.57"}, "loewdin_charges_e": {"Se145": -0.21, "Ge12": 0.18, "mean of all atoms": 0.03}, "moments_muB": {"cell": 0.0, "Ge11": -0.39, "Se145": 0.36}, "gap_eV": {"r²SCAN+rVV10": 0.5, "HSE06-D3(BJ)": 0.8}, "dipole_e_Å": -0.23, "other_bonds_since_the_reactants": "Ge11–Se145 parted"}, {"state": "intermediate 2", "is": "a minimum", "energy_eV": 0.57, "bonded_neighbours_Å": {"Se145": "Ge12 2.33, Ge28 2.47", "Ge12": "Se145 2.33, Ge24 2.43, Ge11 2.53, Ge28 2.93"}, "loewdin_charges_e": {"Se145": -0.17, "Ge12": 0.28, "mean of all atoms": 0.03}, "gap_eV": {"r²SCAN+rVV10": 0.69, "HSE06-D3(BJ)": 1.06}, "dipole_e_Å": -0.19, "other_bonds_since_the_reactants": "Ge28–Se145 formed, and Ge11–Se145 parted"}, {"state": "saddle 3", "is": "a saddle", "energy_eV": 1.23, "imaginary_wavenumber_per_cm": 96, "bonded_neighbours_Å": {"Se145": "Ge12 2.34, Ge28 2.41", "Ge12": "Se145 2.34, Ge11 2.41, Ge24 2.48"}, "loewdin_charges_e": {"Se145": -0.14, "Ge12": 0.1, "mean of all atoms": 0.03}, "moments_muB": {"cell": 0.0, "Ge11": -0.4, "Ge12": 0.32}, "gap_eV": {"r²SCAN+rVV10": 0.46, "HSE06-D3(BJ)": 0.78}, "dipole_e_Å": -0.19, "other_bonds_since_the_reactants": "Ge28–Se145 formed, and Ge11–Se145 and Ge12–Ge28 parted"}, {"state": "intermediate 3", "is": "a minimum", "energy_eV": 0.94, "other_bonds_since_the_reactants": "Ge28–Se145 formed, and Ge11–Se145 and Ge12–Ge28 parted"}, {"state": "saddle 4", "is": "a saddle", "energy_eV": 1.06, "imaginary_wavenumber_per_cm": 57, "bonded_neighbours_Å": {"Se145": "Ge28 2.42, Ge12 2.47, Ge24 2.95", "Ge12": "Ge11 2.47, Ge24 2.67, Se145 2.47"}, "loewdin_charges_e": {"Se145": -0.11, "Ge12": 0.06, "mean of all atoms": 0.03}, "gap_eV": {"r²SCAN+rVV10": 0.49, "HSE06-D3(BJ)": 0.76}, "dipole_e_Å": -0.16, "other_bonds_since_the_reactants": "Ge24–Se145 and Ge28–Se145 formed, and Ge11–Se145 and Ge12–Ge28 parted"}, {"state": "the path's end", "is": "a minimum", "energy_eV": 0.63, "bonded_neighbours_Å": {"Se145": "Ge24 2.51, Ge28 2.52, Ge12 2.53", "Ge12": "Ge11 2.44, Ge23 2.81, Se145 2.53"}, "loewdin_charges_e": {"Se145": -0.05, "Ge12": 0.12, "mean of all atoms": 0.03}, "gap_eV": {"r²SCAN+rVV10": 0.62, "HSE06-D3(BJ)": 0.95}, "dipole_e_Å": -0.11, "other_bonds_since_the_reactants": "Ge12–Ge23, Ge24–Se145 and Ge28–Se145 formed, and Ge11–Se145, Ge12–Ge24 and Ge12–Ge28 parted"}]}, "structures": {"about": "Positions in Å of the reacting groups and the atoms that hold them, with the vacuum along +z. The slab is periodic in its plane, so two bonded atoms may be printed a cell apart. The minima and saddles are r²SCAN+rVV10's.", "the path's start": "Ge11 8.93 8.00 15.11; Ge12 11.36 8.00 15.13; Ge23 8.07 5.95 14.10; Ge24 11.92 5.83 14.14; Ge28 11.92 10.18 14.14; Se145 10.07 8.00 17.19", "saddle 1": "Ge11 8.53 8.00 15.80; Ge12 11.11 8.01 15.28; Ge23 8.12 6.12 14.13; Ge24 11.89 5.90 14.09; Ge28 11.89 10.13 14.09; Se145 11.41 8.02 17.53", "saddle 2": "Ge11 8.87 8.02 15.49; Ge12 11.43 7.94 15.21; Ge23 8.12 6.09 14.10; Ge24 11.90 5.82 14.06; Ge28 11.92 10.20 14.12; Se145 13.11 8.62 16.59", "saddle 3": "Ge11 8.74 8.03 15.30; Ge12 10.99 7.31 15.78; Ge23 8.04 6.01 14.10; Ge24 11.80 5.67 14.11; Ge28 12.05 10.34 14.17; Se145 12.82 8.78 15.83", "saddle 4": "Ge11 8.73 7.98 15.34; Ge12 10.76 7.04 16.38; Ge23 7.95 6.03 14.15; Ge24 11.76 5.93 14.17; Ge28 12.02 10.21 14.11; Se145 12.67 8.38 15.55", "the path's end": "Ge11 7.54 8.07 15.69; Ge12 9.67 6.98 16.23; Ge23 8.09 6.07 14.10; Ge24 11.94 5.86 14.05; Ge28 11.89 10.10 14.07; Se145 11.85 7.97 15.41"}, "notes_on_the_results": {"doubts": ["The total spin changes between the path's start and saddle 1. The crossing between the spin states wasn't calculated, and may lie higher or slow the step.", "The total spin changes between saddle 1 and intermediate 1. The crossing between the spin states wasn't calculated, and may lie higher or slow the step."]}, "run_times": ["relaxations with the learned potential PET-MAD and D3(BJ), 5 runs (145 atoms): 91 to 310 s each on 8 vCPUs (AMD EPYC).", "r²SCAN+rVV10 relaxation in our DFT code, with the learned potential PET-MAD choosing the steps, 10 runs (145 atoms): 151 to 465 s each on 16 vCPUs (AMD EPYC, Intel Xeon).", "r²SCAN+rVV10 single point in our DFT code, with a search for lower electronic states, 32 runs (145 atoms): 248 to 1,796 s each on 16 vCPUs (AMD EPYC, AMD EPYC 9755, AMD EPYC 9R45, Intel Xeon, Intel Xeon 6975P-C).", "search for the step's paths with the learned potential PET-MAD and D3(BJ) (145 atoms): 7,203 s on 16 vCPUs (AMD EPYC).", "r²SCAN+rVV10 search for saddles and their ends in our DFT code, with the learned potential PET-MAD choosing the steps, 2 runs (145 atoms): 21,293 to 30,497 s each on 16 vCPUs (AMD EPYC, Intel Xeon).", "rev-vdW-DF2 single point in our DFT code, with a search for lower electronic states, 3 runs (145 atoms): 267 to 501 s each on 16 vCPUs (AMD EPYC 9755, Intel Xeon, Intel Xeon 6975P-C).", "RPBE single point in our DFT code, with a search for lower electronic states, 3 runs (145 atoms): 234 to 365 s each on 16 vCPUs (AMD EPYC 9755, Intel Xeon, Intel Xeon 6975P-C).", "HSE06-D3(BJ) single point in our DFT code, with a search for lower electronic states, 3 runs (145 atoms): 39 to 43 s each on one H100.", "r²SCAN+rVV10 single point in our DFT code, with a search for lower electronic states, 3 runs (145 atoms): 730 to 1,048 s each on 60 vCPUs (AMD EPYC).", "rev-vdW-DF2 single points on 5 structures in our DFT code, with a search for lower electronic states (145 atoms): 3,711 s on 16 vCPUs (Intel Xeon).", "RPBE single points on 5 structures in our DFT code, with a search for lower electronic states (145 atoms): 4,259 s on 16 vCPUs (Intel Xeon Platinum 8488C).", "HSE06-D3(BJ) single points on 5 structures in our DFT code, with a search for lower electronic states (145 atoms): 322 s on one H100.", "r²SCAN+rVV10 single points on 5 structures in our DFT code, with a search for lower electronic states (145 atoms): 3,666 s on 60 vCPUs (AMD EPYC).", "r²SCAN+rVV10 force constants by finite differences in our DFT code, 7 runs (145 atoms): 647 to 6,644 s each on 16 vCPUs (AMD EPYC, Intel Xeon, Intel Xeon 6975P-C)."]}